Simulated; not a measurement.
{"formula": "InGa3Al", "space_group": "C2/m", "property": "orbital make-up of the electronic states", "method": {"name": "r²SCAN, with Löwdin's projections of the states", "program": "our DFT code", "known_error": "In our tests on 61 crystals, our DFT code and VASP agreed within 0.05 eV on a centre and 1 point on a share nine times in ten, but another choice of orbitals often changes a share by 10 to 60% of itself, and typically moves a centre by 0.1 eV, or by 0.3 for an early metal's d and 0.7 for a metal's p."}, "notes": ["Our DFT code projects the states on free atoms' orbitals, made orthogonal by Löwdin's method, and our own script averages over energy, so counts and shares are approximate.", "A shell's centre is the mean energy of the middle 80% of its filled states, over all its element's atoms, and its marks are the means around their 10% and 90% points. Its count includes its share of the bonds, so a formally empty shell has one too.", "Energies are from the Fermi level, and states are counted down to −17 eV. A shell may have gaps between its marks, so its centre is a mean and needn't be a level. Weight in a distant band can pull a mark far out, and the centre too.", "Densities of states are of both spins, and are converged to about 5%, except beside narrow peaks and in dips. Those at the Fermi level are averaged over about 0.1 eV, so beside a steep edge they take in its tail.", "The rest of the states lies in shells that aren't named, such as most elements' outer s, or in no orbital, as between the atoms.", "These states are calculated without spin–orbit coupling, which would split In 5p."], "structure": {"cell": {"a": 18.446, "b": 3.839, "c": 5.78, "beta": 99.41}, "sites": [["In", "4i", 0.0242, 0, 0.2576], ["Ga", "4i", 0.1772, 0, 0.9286], ["Ga", "4i", 0.3531, 0, 0.7441], ["Ga", "4i", 0.406, 0, 0.3036], ["Al", "4i", 0.2611, 0, 0.337]], "relaxed_in": "r²SCAN", "starting_structure": "a calculated one from the Alexandria database"}, "values": {"filled_shells": {"In 5s": {"electrons_per_atom": 1.2, "centre_eV": -4.77, "lower_mark_eV": -8.6, "upper_mark_eV": -1.2}, "In 5p": {"electrons_per_atom": 1.7, "centre_eV": -3.62, "lower_mark_eV": -8.6, "upper_mark_eV": -0.6}, "Ga 4s": {"electrons_per_atom": 1.2, "centre_eV": -5.63, "lower_mark_eV": -9.8, "upper_mark_eV": -1.3}, "Ga 4p": {"electrons_per_atom": 1.9, "centre_eV": -3.82, "lower_mark_eV": -8.6, "upper_mark_eV": -0.7}, "Al 3p": {"electrons_per_atom": 2.0, "centre_eV": -4.33, "lower_mark_eV": -9.1, "upper_mark_eV": -0.8}}, "states_at_the_fermi_level_per_eV_per_atom": 0.35, "mean_states_per_eV_per_atom_in_ranges_from_the_fermi_level": {"−1.5 to 0 eV": 0.39, "−0.3 to 0 eV": 0.35, "0 to 0.3 eV": 0.37, "0 to 1.5 eV": 0.4}, "shares_at_the_fermi_level_percent": {"Ga 4p": 46, "In 5p": 16, "Ga 4s": 15, "Al 3p": 12, "In 5s": 6, "the rest": 6}, "states_at_the_fermi_level_per_eV_per_atom_of_its_element": {"In 5s": 0.097, "In 5p": 0.28, "Ga 4s": 0.085, "Ga 4p": 0.27, "Al 3p": 0.21}}, "ground_state": {"method": "r²SCAN", "program": "our DFT code", "energy_above_hull_meV_per_atom": 96, "magnetic_order": "none"}, "notes_on_the_results": {"notes": ["Within 1.5 eV of the Fermi level the density of states, per eV and atom and averaged over about 0.1 eV, is highest (0.47) at +1.45 eV. Within 1.5 eV of the Fermi level it is lowest (0.34) at −0.10 eV."]}, "run_times": {"this_property": ["Our DFT code, r²SCAN single point with density of states (10 atoms, 600 k-points, 3,888-point k-mesh for the density of states): 66 s on 16 vCPUs (AMD EPYC)."]}}